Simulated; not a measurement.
{"formula": "BiMnO3", "space_group": "C2/c", "property": "electric field gradients and quadrupole couplings", "method": {"name": "r²SCAN+U (U = 1.7 eV on Mn)", "program": "dft", "known_error": "In our tests on 74 crystals, none a known magnet or with a U, 83 quadrupole couplings lay typically 10% from the measured ones, but small ones can be far off, and in four salts with nearly degenerate d orbitals Fe's Mössbauer splittings were mostly 1.6 to 3 times too large."}, "notes": ["The gradients are for atoms at rest. Vzz is the tensor's principal value of largest size. A coupling is the size of eQVzz/h, for the isotope's tabulated quadrupole moment Q (Stone, IAEA, INDC(NDS)-0833, 2021, and for Bi arXiv:2503.19488). A site's number counts its element's sites in the structure's order. The gradients are calculated with harder PAW data than usual, which can change the gradients at elements other than Bi by about a tenth.", "Spin–orbit coupling is left out, which can move the gradients at and beside Bi. In our tests it moved some heavy elements' by next to nothing, and Bi's in Bi₂Se₃ by over half.", "The gradients are those of the magnetic state, whose order, uneven filling of the orbitals or slight distortion can give a site a gradient or an asymmetry that the structure's symmetry forbids. Where it makes a site's atoms differ, the largest is given. An NQR line leaves out the hyperfine field of that order, which would split it.", "The remaining notes are on the crystal's structure and ground state.", "The ground state's two gaps alone don't show whether spin–orbit coupling has inverted the bands.", "In our tests on oxides, the gap in r²SCAN with a U missed measured ones by 0.5 eV on average, and was about as often too wide as too narrow.", "r²SCAN+U can choose the wrong magnetic order, or give one to a crystal that really has none."], "caution": "Some of these results are doubtful; see the notes after them.", "values": {"sites": {"Bi": {"Vzz_1e21_V_per_m2": -39.0, "asymmetry": 0.29, "Vzz_axis": "at 44° to its shortest bond (to O)", "isotope": "209Bi", "quadrupole_coupling_size_MHz": 398, "highest_NQR_line_MHz": 65.8}, "Mn1": {"Vzz_1e21_V_per_m2": 1.1, "asymmetry": 0.32, "isotope": "55Mn", "quadrupole_coupling_size_MHz": 8.77, "highest_NQR_line_MHz": 2.58}, "Mn2": {"Vzz_1e21_V_per_m2": 1.93, "asymmetry": 0.98, "isotope": "55Mn", "quadrupole_coupling_size_MHz": 15.4, "highest_NQR_line_MHz": 4.09}, "O1": {"Vzz_1e21_V_per_m2": -4.8, "asymmetry": 0.53, "isotope": "17O", "quadrupole_coupling_size_MHz": 2.97, "highest_NQR_line_MHz": 0.85}, "O2": {"Vzz_1e21_V_per_m2": -5.11, "asymmetry": 0.54, "isotope": "17O", "quadrupole_coupling_size_MHz": 3.16, "highest_NQR_line_MHz": 0.903}, "O3": {"Vzz_1e21_V_per_m2": -5.46, "asymmetry": 0.6, "isotope": "17O", "quadrupole_coupling_size_MHz": 3.38, "highest_NQR_line_MHz": 0.955}}}, "structure": {"cell": {"a": 9.583, "b": 5.635, "c": 9.891, "beta": 110.75}, "sites": [["Bi", "8f", 0.1366, 0.2162, 0.6259], ["Mn", "4c", 0.25, 0.25, 0], ["Mn", "4e", 0, 0.2131, 0.25], ["O", "8f", 0.0981, 0.1731, 0.0813], ["O", "8f", 0.1465, 0.4322, 0.3685], ["O", "8f", 0.147, 0.0455, 0.8358]], "relaxed_in": "r²SCAN+U (U = 1.7 eV on Mn)", "starting_structure": "a calculated one from the Materials Project"}, "ground_state": {"method": "r²SCAN+U", "program": "dft", "energy_above_hull_meV_per_atom": 22, "magnetic_order": "ferromagnetic"}, "notes_on_the_results": {"notes": ["By Löwdin's projections, Bi's p orbital along the axis of Vzz holds 0.62 electrons, and the two across it 0.53 each on average. These counts move charge from anions to cations, so they compare only between sites with like neighbours, and to about 0.03 electron. So small an imbalance says little about the gradient.", "Where the asymmetry is near 1, Vzz's sign and axis say little.", "The remaining notes are on the crystal's structure and ground state.", "The electrons with a U may settle in several states, and this is the lowest that a search found in this cell."]}, "run_times": {"this_property": ["r²SCAN+U single point with electric field gradients (20 atoms, 192 k-points, spin-polarised, 800 eV cutoff): 1.8 min on 16 vCPUs (AMD EPYC).", "r²SCAN+U single point (20 atoms, 192 k-points, spin-polarised): 59 s on 16 vCPUs (AMD EPYC).", "Together these used 45 vCPU-minutes."]}}